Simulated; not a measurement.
{"series": "Capture at the (-1/-2) level of interstitial Mo, in several hosts", "what_changes": "the host", "about": "These values are gathered from the members' own records, and the series may have further members that aren't given here. A pair of members is compared in the methods that have both. The methods disagree on it if two put it in opposite orders, each by more than any stated margin, and it's otherwise too close to tell if one is within that margin. Signs are counted likewise. A percentage is null where the mean size is within the margin. Agreement between methods doesn't show that they're right.", "quantities": [{"quantity": "the level above the valence band, in eV", "methods_and_checks": ["DFT, in supercells of 120 to 224 sites, with the screened hybrid HSE06, r²SCAN with 1/ε∞ of exact exchange (DD-r²SCAN), the middle-range hybrid HISS and plain r²SCAN. Each has its own band edges and its own curves, along the line between the two charges' minima. A small v is a vacancy. HSE06's levels passed their lab check, missing 55 measured ones, mostly in Si, Ge and GaN, by 0.13 eV on average (10% of the gap), while HISS's and r²SCAN's failed it. HSE06's differences within a host missed by 0.14 eV, nearly their own mean size, its only three in oxides were about 0.4 eV too shallow, and no gate oxide or silicon nitride was checked."], "members": [{"member": "Mo_i in monoclinic HfO₂", "note": "Its own record has further notes.", "HSE06": 5.3, "DD-r²SCAN": 5.89, "HISS": 6.15, "r²SCAN": 4.47}, {"member": "Mo_i in α-Al₂O₃", "note": "-1 is never the stable charge.", "HSE06": 6.71, "DD-r²SCAN": 7.95, "HISS": 7.52, "r²SCAN": 5.98}], "agreement": {"margin": 0.03, "all methods": {"on_each_member's_sign": {"agree": 2, "disagree": 0}, "on_each_pair's_order": {"agree": 1, "disagree": 0}}, "DD-r²SCAN against HSE06": {"on_each_member's_sign": {"agree": 2, "disagree": 0}, "on_each_pair's_order": {"agree": 1, "disagree": 0}, "mean_difference": 0.915, "mean_absolute_difference_as_percent_of_the_mean_size": 15.2, "mean_absolute_difference_in_changes_between_members_as_percent_of_their_mean_size": 46.1}, "HISS against HSE06": {"on_each_member's_sign": {"agree": 2, "disagree": 0}, "on_each_pair's_order": {"agree": 1, "disagree": 0}, "mean_difference": 0.83, "mean_absolute_difference_as_percent_of_the_mean_size": 13.8, "mean_absolute_difference_in_changes_between_members_as_percent_of_their_mean_size": 2.8}, "r²SCAN against HSE06": {"on_each_member's_sign": {"agree": 2, "disagree": 0}, "on_each_pair's_order": {"agree": 1, "disagree": 0}, "mean_difference": -0.78, "mean_absolute_difference_as_percent_of_the_mean_size": 13.0, "mean_absolute_difference_in_changes_between_members_as_percent_of_their_mean_size": 7.1}}}, {"quantity": "the mean of the two charges' relaxation energies, in eV", "methods_and_checks": ["DFT, in supercells of 120 to 224 sites, with the screened hybrid HSE06, r²SCAN with 1/ε∞ of exact exchange (DD-r²SCAN), the middle-range hybrid HISS and plain r²SCAN. Each has its own band edges and its own curves, along the line between the two charges' minima. A small v is a vacancy. These missed their lab check: 20 in HSE06, mostly in GaN, were too large by 0.17 eV on average (53% of their mean), as an offset and not a factor, though changes within a host were good to 28%."], "members": [{"member": "Mo_i in monoclinic HfO₂", "note": "Its own record has further notes.", "HSE06": 0.87, "DD-r²SCAN": 0.92, "HISS": 0.95, "r²SCAN": 0.79}, {"member": "Mo_i in α-Al₂O₃", "note": "-1 is never the stable charge.", "HSE06": 1.07, "DD-r²SCAN": 1.12, "HISS": 1.12, "r²SCAN": 1.07}], "agreement": {"margin": 0.03, "all methods": {"on_each_member's_sign": {"agree": 2, "disagree": 0}, "on_each_pair's_order": {"agree": 1, "disagree": 0}}, "DD-r²SCAN against HSE06": {"on_each_member's_sign": {"agree": 2, "disagree": 0}, "on_each_pair's_order": {"agree": 1, "disagree": 0}, "mean_difference": 0.05, "mean_absolute_difference_as_percent_of_the_mean_size": 5.2, "mean_absolute_difference_in_changes_between_members_as_percent_of_their_mean_size": 0.0}, "HISS against HSE06": {"on_each_member's_sign": {"agree": 2, "disagree": 0}, "on_each_pair's_order": {"agree": 1, "disagree": 0}, "mean_difference": 0.065, "mean_absolute_difference_as_percent_of_the_mean_size": 6.7, "mean_absolute_difference_in_changes_between_members_as_percent_of_their_mean_size": 15.0}, "r²SCAN against HSE06": {"on_each_member's_sign": {"agree": 2, "disagree": 0}, "on_each_pair's_order": {"agree": 1, "disagree": 0}, "mean_difference": -0.04, "mean_absolute_difference_as_percent_of_the_mean_size": 4.1, "mean_absolute_difference_in_changes_between_members_as_percent_of_their_mean_size": 40.0}}}, {"quantity": "the classical barrier to capturing an electron, in eV, where the level is in the gap and the curves give one under 2.5", "methods_and_checks": ["DFT, in supercells of 120 to 224 sites, with the screened hybrid HSE06, r²SCAN with 1/ε∞ of exact exchange (DD-r²SCAN), the middle-range hybrid HISS and plain r²SCAN. Each has its own band edges and its own curves, along the line between the two charges' minima. A small v is a vacancy. These missed their lab check: half of 16 in HSE06 were 0.12 to 2.3 eV where the measured activation energy is under 0.09, so a high one doesn't show that the real capture is slow."], "members": [{"member": "Mo_i in monoclinic HfO₂", "note": "Its own record has further notes.", "HSE06": 0.09, "DD-r²SCAN": 0.03}, {"member": "Mo_i in α-Al₂O₃", "note": "-1 is never the stable charge.", "HSE06": 0.03, "r²SCAN": 0.0}]}]}